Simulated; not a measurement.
{"fragment": "SiF2CH3", "formula": "SiCH3F2", "face": "NiSi(111)", "about": "Part of a network of reactions for the thermal atomic layer deposition of NiSi on itself. The slab was cut from the crystal at rev-vdW-DF2's lattice (a = 5.156, b = 3.364, c = 5.600 Å), and is 8.2 Å thick, with its lowest 57% of atoms held and Ni and Si outermost. In rev-vdW-DF2 it had the lowest surface energy, by only 1 to 3%, of 39 endings of 9 low-index faces that aren't polar, each in its smallest cell, at chemical potentials midway between those of the film's equilibria with its two neighbouring solids. In rev-vdW-DF2's tests of this slab with Cl, CO and an adatom, a finer k-mesh than the energies' moved an energy of adsorption by up to 0.01 eV (0.8%), a wider cell (where the site was the same) by 0.009 eV (0.7%), and more held layers by 0.03 eV (2.3%), where the percentages are of those energies' mean size.", "method": "Plane-wave PAW DFT. rev-vdW-DF2 made the structures and vibrations, from starts that learned potentials proposed, and r²SCAN+rVV10, optB88-vdW and RPBE are single points on those structures. optB88-vdW is close kin to rev-vdW-DF2, so their agreement shows little, and RPBE has no dispersion, so it binds large fragments too weakly. A star marks what is adsorbed. Each fragment is alone in its cell on a clean face, where a film that grows is crowded and rough. Energies are electronic, with no zero-point energy unless they say so. The slab is Ni42Si48, with its lowest 51 atoms held, in a cell of 1.16 nm² by 25 Å, with a dipole correction. Its k-mesh is 2×2 shifted for structures and 3×3 shifted for energies, which are extrapolated from a Gaussian smearing of 0.2 eV. Each energy had a search for lower electronic states. rev-vdW-DF2's also tested for a magnet, and the other methods have spin only where it found one. Free molecules and solids were relaxed in rev-vdW-DF2 too, in cells and meshes of their own, and each method has one cutoff for them and the slab. Atoms count as bonded within 1.22 times the sum of their covalent radii plus 0.1 Å, and hollows of different stacking aren't told apart. Wavenumbers are with the slab held still, so by the reduced mass the stretch of a bond to one of its atoms is too low, by up to about half where that atom is much the lighter.", "search": "The learned potential PET-MAD relaxed 112 starts, which were made by docking it at random sites. It then tried 64 changes to the lowest. Another learned potential relaxed 144 more starts. DFT relaxed 5 of the proposed structures.", "known_errors": ["Against 9 binding energies of H, O and small molecules on Ru, Rh and Ir, derived from measurements, the mean absolute error was 0.33 eV (29% of the mean size) in rev-vdW-DF2, 0.49 (43%) in r²SCAN+rVV10, 0.33 (29%) in optB88-vdW and 0.29 (25%) in RPBE. In rev-vdW-DF2, all of them were too strong. RPBE's error is mostly that of NH₃ and two alkanes, which it binds too weakly or not at all. In rev-vdW-DF2, 7 differences between them of over 0.2 eV (0.61 on average) were 25% off, and 100% had the right sign. So rev-vdW-DF2 missed our pass mark (0.2 eV and 25%, with differences under 50% off and 85% right in sign). Trends between faces are barely tested. No measured case had a halogen, a precursor or a large ligand, or was on Mo or a compound.", "A random 75 early fragments were searched again, about three times as hard and from another seed. In rev-vdW-DF2 that found a state over 0.1 eV lower (3% of a mean formation energy) in 6 of them, by at most 0.8 eV. The larger ones among them had had about 50 to 65 starts on PET-MAD, where later ones have 112."], "first_starts_that_became_something_else_on_PET-MAD": {"SiFCH3* + F*": 11, "SiCH3* + 2 F*": 1, "CH3* + SiF2*": 1}, "formation_energy_eV": {"reaction": "CH4(g) + SiH4(g) + 2 HF(g) → SiF2CH3* + 3.5 H2(g)", "rev-vdW-DF2": -3.27, "r²SCAN+rVV10": -3.51, "optB88-vdW": -3.43, "RPBE": -2.43, "range": "1.08 eV, 34% of their mean size (0.24 eV without RPBE)", "signs": "agree"}, "in_rev-vdW-DF2": {"bonded": "Si to 1 Si", "bonds_to_the_slab_Å": {"Si5–Si(s)": [2.36]}, "own_bonds_Å": {"C1–H2": 1.1, "C1–H3": 1.1, "C1–H4": 1.1, "C1–Si5": 1.86, "Si5–F6": 1.61, "Si5–F7": 1.61}, "bader_charge_e": -0.04, "bader_charges_e": {"C1": -0.74, "H2": 0.03, "H3": 0.04, "H4": 0.03, "Si5": 2.34, "F6": -0.86, "F7": -0.87}, "work_function_eV": {"clean": 4.92, "with_it": 5.04}, "largest_move_of_a_slab_atom_Å": 0.08, "wavenumbers_cm-1": "20 34 47 141 143 157 158 222 294 370 674 749 762 820 874 1235 1393 1396 2937 3019 3022", "structure_Å": "C1 0.00 0.00 3.00; H2 0.64 0.87 2.79; H3 -0.13 -0.08 4.09; H4 -0.99 0.17 2.55; Si5 0.77 -1.56 2.36; F6 2.16 -1.81 3.12; F7 -0.19 -2.80 2.77; Si(s) 1.23 -1.64 0.04"}, "run_times": ["a search for a fragment's poses with the learned potential PET-MAD (97 atoms): 688 s on 16 vCPUs (AMD EPYC).", "relaxations with a learned potential, and not DFT (97 atoms): 25 s on one shared H100.", "rev-vdW-DF2 relaxation of a slab, 6 runs (90 to 97 atoms): 40 to 292 s each on 16 vCPUs (AMD EPYC).", "rev-vdW-DF2 single point on a slab, with a search for lower electronic states, 3 runs (90 to 97 atoms): 27 to 446 s each on 16 vCPUs (AMD EPYC).", "r²SCAN+rVV10 single point on a slab, with a search for lower electronic states, 2 runs (90 to 97 atoms): 126 to 247 s each on 16 vCPUs (AMD EPYC).", "optB88-vdW single point on a slab, with a search for lower electronic states, 2 runs (90 to 97 atoms): 44 to 69 s each on 16 vCPUs (AMD EPYC).", "RPBE single point on a slab, with a search for lower electronic states, 2 runs (90 to 97 atoms): 29 to 82 s each on 16 vCPUs (AMD EPYC).", "rev-vdW-DF2 force constants of an adsorbate by finite differences in the DFT code, 2 runs (97 atoms): 478 to 512 s each on 16 vCPUs (AMD EPYC)."]}